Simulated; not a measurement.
{"formula": "AgCdInSe3", "space_group": "Cm", "property": "point defect", "of": {"defect": "Cd on In's site"}, "method": {"name": "HSE06 supercell at one k-point, with the atoms held where r²SCAN+rVV10 left them after a search in PBEsol, and corrected for its size", "program": "VASP 6.6.1, with our DFT code for the band gap and the permittivities, and pydefect 0.10.1 for the correction", "known_error": "This sort of defect wasn't checked systematically, but donors' levels deeper than 0.1 eV were 0.3 eV from measured ones on average, and anion vacancies' 0.5 eV."}, "notes": ["Charges from +1 to −1 were calculated, in a supercell of 48 atoms whose images lie 10.5 Å apart. There, at one mean-value k-point, away from Γ, VASP relaxed seven defect structures with PBEsol, and then, with r²SCAN+rVV10, the best at each charge that the defect held. A relaxation stops, often at its first step in the second functional, once it is predicted to gain under 4 meV more in the first or 8 meV in the second, and that gain is counted. One that runs out of steps may have up to 50 meV left. The size correction (after Kumagai and Oba) uses a static permittivity of 10.0 to 11.1 by axis, from our DFT code's perturbation theory with r²SCAN. That functional gives this crystal a direct gap of only 0.22 eV, so the permittivity is a rough one, from a coarse k-mesh that avoids the points of high symmetry.", "Only the nearest neighbours are listed, so longer bonds may be left out.", "The remaining notes are on the crystal's structure and ground state.", "r²SCAN+rVV10 puts Cu's and Ag's filled d levels too high, so such a compound's gap is typically 0.6 to 1.1 eV too narrow, and can close."], "caution": "Some of these results are doubtful; see the notes after them.", "structure": {"cell": {"a": 14.222, "b": 4.262, "c": 6.125, "beta": 115.62}, "sites": [["Ag", "2a", 0, 0, 0], ["Cd", "2a", 0.3344, 0, 0.3319], ["In", "2a", 0.6626, 0, 0.6458], ["Se", "2a", 0.1652, 0, 0.9042], ["Se", "2a", 0.4988, 0, 0.2459], ["Se", "2a", 0.831, 0, 0.5826]], "relaxed_in": "r²SCAN+rVV10", "starting_structure": "a calculated one, made by putting other elements into a structure from the Materials Project or the Crystallography Open Database and relaxing it with the learned potential PET-OMat"}, "values": {"host_band_gap_eV": 0.74, "stable_charges": [0, -1], "transition_levels": [{"charges": "0/-1", "above_valence_band_eV": 0.02, "below_conduction_band_eV": 0.72}]}, "ground_state": {"method": "r²SCAN+rVV10", "program": "our DFT code", "energy_above_hull_meV_per_atom": 14, "magnetic_order": "none"}, "notes_on_the_results": {"notes": ["VASP then ran HSE06 on two of the defect's structures and on the perfect cell, with the atoms held. Those are the states that were stable in r²SCAN or might become so, and the hybrid hasn't tested any other charge. The valence-band top is the perfect cell's highest level, moved by r²SCAN's step from its k-point to the true top, and the gap of 0.7 eV is HSE06's by our DFT code.", "As the Fermi level rises through the gap, the defect's charge goes from 0 to −1. (0/−1) lies 0.02 eV above the valence-band top and 0.72 eV below the conduction-band bottom. No positive state was found to be stable in the gap.", "Counting from the valence-band top, the study from r²SCAN+rVV10's energies, in the same gap, has (0/−1) at 0.18 eV. Not all of that study's levels are settled.", "At a charge of −1, it has 4 Se at 2.58 to 2.69 Å, where In had 4 Se at 2.55 to 2.65 Å. At a charge of 0, with one unpaired electron and 49% of the atoms' spin on three Se, it has 4 Se at 2.61 to 2.68 Å, where In had 4 Se at 2.55 to 2.65 Å."]}, "run_times": {"this_property": ["Our DFT code, r²SCAN single point, 2 runs (6 atoms): 9 s (60 k-points) and 12 s (243 k-points) on 4 vCPUs.", "Our DFT code, r²SCAN single point with band energies, 4 runs (6 atoms, 135 k-points): from 10 s (bands at 5 k-points) to 32 s (bands at 205 k-points) on 4 vCPUs, summing to 80 s.", "Our DFT code, HSE06 single point with band energies, 2 runs (6 atoms, 135 k-points): 2.5 min (bands at 1 k-point) and 3.6 min (bands at 5 k-points) on 16 vCPUs (AMD EPYC).", "Our DFT code, HSE06 single point (6 atoms, 135 k-points): 2.6 min on 16 vCPUs (AMD EPYC).", "Our DFT code, r²SCAN DFPT permittivity and Born charges with their ground state (6 atoms, 48 k-points): 3.6 min on 4 vCPUs (AMD EPYC).", "Our DFT code, r²SCAN DFPT Γ-point phonons with their ground state (6 atoms, 48 k-points): 4.3 min on 16 vCPUs (AMD EPYC).", "pydefect, finite-size charge corrections, 13 runs: 2 to 3 s each on 4 vCPUs, summing to 33 s.", "Its runs, timed or not, include those on the perfect crystal, and the semilocal search for the defect's structures."]}}